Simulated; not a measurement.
{"formula": "ZnNiP4O12", "space_group": "C2/c", "property": "lattice thermal conductivity", "of": {"temperature_K": 300}, "method": {"name": "the phonons' Boltzmann equation with three-phonon, four-phonon and isotope scattering but none by spins, and wave-like tunnelling between branches, on forces from r²SCAN+U", "program": "The DFT code, and phono3py 4.13, with our own scripts for the force constants, the four-phonon rates and the isotopes' scattering", "known_error": "In our test of r²SCAN near 300 K on 44 crystals that are bonded in three dimensions, it lay typically 13% above single crystals' measured values and 50% above polycrystals', and one in ten was off by a factor of 2. None of those was a metal or a magnet, or held hydrogen. Our first tests had four-phonon rates from the quartic constants alone. With this record's method, on r²SCAN's or r²SCAN+rVV10's forces from the DFT code, 68 crystals' conductivities near 300 K lay a median of 12% above their measured values, and missed them by a factor of 1.3 on average. Most of those have no molecular ion."}, "notes": ["The crystal is taken as perfectly ordered, and any mixing of its elements on one kind of site, as in a solid solution, would usually lower the conductivity, and greatly if their masses differ widely.", "The conductivity is a mean over directions, for the perfect lattice as it is at 0 K, whether or not that survives to this temperature.", "The force constants were fitted to the forces in 70 randomly displaced supercells, with Born charges found by perturbation theory with PBEsol+U, on the crystal as relaxed in that, with a U of 6.2 eV on Ni.", "The forces are those of the antiferromagnetic state that was calculated, at 0 K. Heat that the spins carry is left out, and so is their scattering of phonons. That scattering would lower the lattice's part, above all where the spins are disordered. In our test at 300 K, MnF₂, MnO and MnTe, and NiO and Fe₂O₃ with a U, came out at 0.7 to 1.4 times their measured conductivities, but Cr₂O₃ at 3.4 times.", "The strongest bonds set the cubic forces' share, which says little of a loosely held atom.", "The carriers' medians are weighted by the heat that each mode carries, and that of the free path needn't be the product of the other two. These medians follow whichever modes still carry the heat, so more scattering can raise them.", "Branches are counted from the lowest at each wavevector.", "The phonons' mesh has 150 wavevectors, and a listed mode's share of the heat is that of all its equivalent wavevectors together. The modes nearest Γ also stand for the longer waves that the mesh misses, so their shares, and those of the lowest frequencies, depend on the mesh.", "Tunnelling between branches is in the conductivity, and is left out of the shares of the heat and of the medians.", "The grains' walls are taken to scatter every phonon. The values by axis within one grain have the bulk crystal's tunnelling.", "An element's sites are numbered in the order in which the structure lists them.", "The heat capacity and the diffusivity too are the vibrations' alone.", "Wavevectors q are in the reciprocal axes of the conventional cell.", "The remaining notes are on the crystal's structure and ground state.", "In our tests on oxides of divalent Mn or Ni, the gap in r²SCAN with a U was mostly too narrow, by up to 1.8 eV.", "r²SCAN+U can choose the wrong magnetic order, or give one to a crystal that really has none."], "structure": {"cell": {"a": 11.695, "b": 8.265, "c": 9.898, "beta": 118.53}, "sites": [["Zn", "4e", 0, 0.5514, 0.25], ["Ni", "4c", 0.25, 0.25, 0], ["P", "8f", 0.01, 0.2374, 0.4777], ["P", "8f", 0.1966, 0.0071, 0.6981], ["O", "8f", 0.034, 0.3808, 0.4074], ["O", "8f", 0.0498, 0.2563, 0.9174], ["O", "8f", 0.0749, 0.1093, 0.1536], ["O", "8f", 0.1447, 0.1433, 0.5677], ["O", "8f", 0.2019, 0.4148, 0.8232], ["O", "8f", 0.2344, 0.0749, 0.8508]], "relaxed_in": "r²SCAN+U (U = 2.4 eV on Ni)", "starting_structure": "a calculated one from the Materials Project"}, "values": {"conductivity_W_per_m_K": 2.3, "conductivity_by_axis_W_per_m_K": {"a": 2.1, "b": 2.7, "c": 2.1}, "principal_conductivities_W_per_m_K": [2.0, 2.2, 2.7], "isotopically_pure_conductivity_W_per_m_K": 2.3, "conductivity_in_100_nm_grains_W_per_m_K": 1.9, "conductivity_by_axis_within_one_100_nm_grain_W_per_m_K": {"a": 1.7, "b": 2.1, "c": 1.7}, "frequency_below_which_heat_is_carried_in_100_nm_grains_cm-1": {"50%": 63, "90%": 220}, "percent_of_heat_by_the_lowest_three_branches_in_100_nm_grains": 64, "lattice_thermal_diffusivity_mm2_per_s": 1.0, "isochoric_heat_capacity_MJ_per_m3_K": 2.25, "heat_carriers": {"median_free_path_nm": 18, "median_speed_km_per_s": 3.1, "median_lifetime_ps": 6.1, "percent_of_heat_capacity_that_carries_half_the_heat": 0.62}, "frequency_below_which_heat_is_carried_cm-1": {"50%": 57, "90%": 185}, "percent_of_heat_by_frequency_cm-1": {"0 to 50": 37, "50 to 100": 40, "100 to 150": 9, "150 to 200": 4, "200 to 250": 3, "250 to 300": 1, "over 300": 5}, "percent_of_heat_by_branch": {"1": 26, "2": 28, "3": 18, "4": 2, "5": 2, "6": 2, "7 to 108": 23}, "modes_that_carry_the_most_heat": [{"branch": 3, "at": "q = (0, 1/5, 0)", "equivalent_wavevectors": 2, "frequency_cm-1": 52, "speed_km_per_s": 6.1, "lifetime_ps": 11, "percent_of_heat": 4.9}, {"branch": 1, "at": "q = (0, 1/5, 0)", "equivalent_wavevectors": 2, "frequency_cm-1": 30, "speed_km_per_s": 3.6, "lifetime_ps": 32, "percent_of_heat": 4.8}, {"branch": 2, "at": "q = (0, 1/5, 1/5)", "equivalent_wavevectors": 4, "frequency_cm-1": 39, "speed_km_per_s": 3.3, "lifetime_ps": 19, "percent_of_heat": 4.2}, {"branch": 2, "at": "q = (1/3, 0, −1/5)", "equivalent_wavevectors": 2, "frequency_cm-1": 36, "speed_km_per_s": 3.3, "lifetime_ps": 20, "percent_of_heat": 3.2}, {"branch": 3, "at": "q = (0, 0, 1/5)", "equivalent_wavevectors": 2, "frequency_cm-1": 43, "speed_km_per_s": 5.1, "lifetime_ps": 11, "percent_of_heat": 3.1}, {"branch": 1, "at": "q = (0, 0, 1/5)", "equivalent_wavevectors": 2, "frequency_cm-1": 26, "speed_km_per_s": 3.4, "lifetime_ps": 24, "percent_of_heat": 2.9}, {"branch": 2, "at": "q = (1/3, 1/5, 0)", "equivalent_wavevectors": 4, "frequency_cm-1": 46, "speed_km_per_s": 3.4, "lifetime_ps": 11, "percent_of_heat": 2.7}, {"branch": 3, "at": "q = (1/3, 0, −1/5)", "equivalent_wavevectors": 2, "frequency_cm-1": 51, "speed_km_per_s": 4.9, "lifetime_ps": 7.8, "percent_of_heat": 2.6}], "heat_capacity_weighted_anharmonic_linewidth_percent_of_frequency": 2.0, "cubic_forces_at_classical_thermal_displacements_percent_of_harmonic": 13, "four_phonon_percent_of_heat_carrying_phonons_scattering": 12, "tunnelling_percent_of_conductivity": 17}, "ground_state": {"method": "r²SCAN+U", "program": "dft", "energy_above_hull_meV_per_atom": 2, "magnetic_order": "antiferromagnetic"}, "notes_on_the_results": {"notes": ["The isotopes' scattering is by Tamura's formula, with each atom's density of modes from our own sum over 9,259 wavevectors, in place of phono3py's widths.", "The four-phonon rates are our own sum of the golden rule. Beside the quartic constants, their amplitude has the cubic ones in second order, which cancel much of the quartic term where stiff bonds swing.", "Resonances, which the three-phonon rates already count, are subtracted from the four-phonon ones, and a rate that then falls below zero is set to zero.", "The direction of the lowest principal value lies 16° from a.", "The conductivity along a may not be converged, since the mesh of phonons has no more wavevectors along a than the coarser one that checks it.", "The conductivity would be 12% higher without four-phonon scattering, and unchanged in the relaxation-time approximation.", "Our own correction for the longest sound waves, which phono3py's mesh samples poorly, gives 16% of the conductivity.", "Tunnelling isn't calculated again for the mean values without four-phonon scattering, with one isotope of each element and in grains, but is held at 0.40 W/(m K).", "By the fitted force constants, the lowest optical mode at Γ is 74 cm⁻¹, with 91% of its kinetic energy on O (31% on O3 and 31% on O4); and the lowest mode of the waves that double the cell, at the zone-boundary point q = (1, 0, 0), is 61 cm⁻¹, with 72% of its kinetic energy on O (28% on O3 and 20% on O4), 14% on Zn and 11% on Ni.", "A separate calculation of its harmonic spectrum, by frozen waves, found no imaginary mode at its own wavevectors."]}, "run_times": {"this_property": ["Drawing of randomly displaced supercells: 5 s on 4 vCPUs (AMD EPYC).", "r²SCAN+U single point, 74 runs (spin-polarised): from 22 s (108 atoms, 2 k-points) to 2.2 min (180 atoms, 4 k-points) on 16 vCPUs, summing to 68 min.", "PBEsol+U single point, 2 runs (36 atoms, spin-polarised): 12 s (30 k-points) and 40 s (100 k-points) on 16 vCPUs (AMD EPYC).", "PBEsol+U relaxation (36 atoms, 30 k-points, spin-polarised, 7 steps): 28 s on 16 vCPUs (AMD EPYC).", "PBEsol+U single point with band energies, 2 runs (36 atoms, 100 k-points, spin-polarised): 54 s (bands at 100 k-points) and 61 s (bands at 123 k-points) on 16 vCPUs (AMD EPYC).", "PBEsol+U DFPT permittivity and Born charges with their ground state (36 atoms, 30 k-points, spin-polarised): 5.7 min on 16 vCPUs (AMD EPYC).", "phono3py and our own script, phonon Boltzmann transport with three-phonon scattering and randomly sampled four-phonon processes, after a fit of force constants to given forces (36 atoms, 150 three-phonon q-points): 26 min on 16 vCPUs (Intel Xeon).", "Together these used 27 vCPU-hours."]}}